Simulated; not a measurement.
{"formula": "BeZnGe2As4", "space_group": "I-4", "property": "point defect", "of": {"defect": "C on As's site"}, "method": {"name": "HSE06 supercell at one k-point, with the atoms held where r²SCAN left them after a search in PBEsol, and corrected for its size", "program": "VASP 6.6.1, with our DFT code for the band gap and the permittivities, and pydefect 0.10.1 for the correction"}, "notes": ["Charges from +1 to −1 were calculated, in a supercell of 48 atoms whose images lie 10.3 Å apart. There, at one mean-value k-point, away from Γ, VASP relaxed seven defect structures with PBEsol, and then, with r²SCAN, the best at each charge that the defect held. A relaxation stops, often at its first step in the second functional, once it is predicted to gain under 4 meV more in the first or 8 meV in the second, and that gain is counted. One that runs out of steps may have up to 50 meV left. The size correction (after Kumagai and Oba) uses a static permittivity of 13.4 to 13.7 by axis.", "Only the nearest neighbours are listed, so longer bonds may be left out.", "A shallow level's depth isn't the hybrid's own, since the model takes its mass and permittivity from the study in r²SCAN."], "caution": "Some of these results are doubtful; see the notes after them.", "structure": {"cell": {"a": 5.53, "c": 11.049}, "sites": [["Be", "2a", 0, 0, 0], ["Zn", "2c", 0, 0.5, 0.25], ["Ge", "2b", 0, 0, 0.5], ["Ge", "2d", 0, 0.5, 0.75], ["As", "8g", 0.2363, 0.2369, 0.12]], "relaxed_in": "r²SCAN", "starting_structure": "a calculated one from the Open Quantum Materials Database"}, "values": {"host_band_gap_eV": 1.3, "stable_charges": [0, -1], "transition_levels": [{"charges": "0/-1", "above_valence_band_eV": 0.03, "below_conduction_band_eV": 1.28, "kind": "shallow acceptor"}]}, "ground_state": {"method": "r²SCAN", "program": "our DFT code", "energy_above_hull_meV_per_atom": 9, "magnetic_order": "none"}, "notes_on_the_results": {"notes": ["VASP then ran HSE06 on two of the defect's structures and on the perfect cell, with the atoms held. Those are the states that were stable in r²SCAN or might become so, and the hybrid hasn't tested any other charge. The valence-band top is the perfect cell's highest level, moved by r²SCAN's step from its k-point to the true top, and the gap of 1.3 eV is HSE06's by our DFT code.", "As the Fermi level rises through the gap, the defect's charge goes from 0 to −1. (0/−1) is shallow: no deeper state of its hole was found, and a hydrogen-like model with a calculated band mass of 0.35 free-electron masses binds it by roughly 0.026 eV. No positive state was found to be stable in the gap.", "Counting from the valence-band top, the study from r²SCAN's energies, in the same gap, has (0/−1) shallow, about 0.026 eV from the valence-band top by a hydrogen-like model.", "At a charge of −1, it has 1 Be at 1.84 Å, 2 Ge at 2.00 Å and 1 Zn at 2.07 Å, where As had 1 Be at 2.28 Å, 1 Zn at 2.43 Å and 2 Ge at 2.44 Å.", "In HSE06 some of the charge is in a band at a charge of 0, so that state is left out.", "These further numbers aren't settled. A state at a charge of 0 isn't counted, since some of the charge is in a band. If it is counted, then by HSE06's own states, at 0 and −1, (0/−1) lies 0.13 eV above the valence-band top. The energy of so spread a hole depends on the cell. At its one k-point, the perfect crystal's highest filled level lies 0.20 eV below the valence-band top, and the hole gains up to 0.13 eV by exchange with itself.", "The remaining notes are on the crystal's structure and ground state.", "At its size, the gap in r²SCAN is typically 20 to 40% too narrow, by our tests, and can be under half the real one."], "on_the_method": {"known_error": "Only two deep acceptors' levels were checked, which were 0.06 and 0.13 eV deeper than measured."}}, "run_times": {"this_property": ["Our DFT code, r²SCAN single point (8 atoms, 4×4×4 k-mesh): 8 s on 4 vCPUs (AMD EPYC).", "Our DFT code, HSE06 single point with band energies (8 atoms, 5×5×5 k-mesh, bands at 3 k-points): 98 s on 16 vCPUs (AMD EPYC).", "Our DFT code, r²SCAN single point with band energies (8 atoms, 128 k-points, bands at 4 k-points): 11 s on 4 vCPUs (AMD EPYC).", "Our DFT code, r²SCAN DFPT Γ-point phonons, permittivity and Born charges with their ground state (8 atoms, 128 k-points, 432-point k-mesh for the density and further k-points of its own for the field's response): 2.1 min on 16 vCPUs (AMD EPYC).", "pydefect, finite-size charge corrections, 7 runs: 2 to 3 s each on 4 vCPUs (AMD EPYC), summing to 19 s.", "Its runs, timed or not, include those on the perfect crystal, and the semilocal search for the defect's structures."]}}